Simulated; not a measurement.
{"formula": "Lu2Si2O7", "space_group": "P2_1/c", "property": "lattice thermal conductivity", "of": {"temperature_K": 600}, "method": {"name": "the phonons' Boltzmann equation with three-phonon, four-phonon and isotope scattering, and wave-like tunnelling between branches, on forces from r²SCAN", "program": "The DFT code, phono3py 4.13 and FourPhonon 1.3, with our own scripts for the force constants", "known_error": "In our test of r²SCAN near 300 K on 44 crystals that are bonded in three dimensions, it lay typically 13% above single crystals' measured values and 50% above polycrystals', and one in ten was off by a factor of 2."}, "notes": ["The crystal is taken as perfectly ordered, and any mixing of its elements on one kind of site, as in a solid solution, would usually lower the conductivity, and greatly if their masses differ widely.", "The conductivity is a mean over directions, for the perfect lattice as it is at 0 K, whether or not that survives to this temperature.", "The force constants were fitted to the forces in 70 randomly displaced supercells, with Born charges found by perturbation theory with r²SCAN.", "The strongest bonds set the cubic forces' share, which says little of a loosely held atom.", "The carriers' medians are weighted by the heat that each mode carries, and that of the free path needn't be the product of the other two. These medians follow whichever modes still carry the heat, so more scattering can raise them.", "Branches are counted from the lowest at each wavevector.", "The phonons' mesh has 315 wavevectors, and a listed mode's share of the heat is that of all its equivalent wavevectors together. The modes nearest Γ also stand for the longer waves that the mesh misses, so their shares, and those of the lowest frequencies, depend on the mesh. The four-phonon rates are sampled at random, so the lifetime and share of a mode that is scattered mostly that way can be far off.", "Tunnelling between branches is in the conductivity, and is left out of the shares of the heat and of the medians.", "Wavevectors q are in the reciprocal axes of the conventional cell.", "The remaining notes are on the crystal's structure and ground state.", "The gap in r²SCAN is typically 20 to 30% too narrow, by our tests."], "caution": "Some of these results are doubtful; see the notes after them.", "values": {"conductivity_W_per_m_K": 3.4, "conductivity_by_axis_W_per_m_K": {"a": 3.4, "b": 3.1, "c": 3.5}, "principal_conductivities_W_per_m_K": [3.0, 3.1, 3.9], "isotopically_pure_conductivity_W_per_m_K": 3.4, "conductivity_in_100_nm_grains_W_per_m_K": 2.5, "conductivity_by_axis_within_one_100_nm_grain_W_per_m_K": {"a": 2.5, "b": 2.3, "c": 2.6}, "frequency_below_which_heat_is_carried_in_100_nm_grains_cm-1": {"50%": 65, "90%": 371}, "percent_of_heat_by_the_lowest_three_branches_in_100_nm_grains": 59, "lattice_thermal_diffusivity_mm2_per_s": 1.1, "isochoric_heat_capacity_MJ_per_m3_K": 2.95, "heat_carriers": {"median_free_path_nm": 27, "median_speed_km_per_s": 2.9, "median_lifetime_ps": 8.5, "percent_of_heat_capacity_that_carries_half_the_heat": 0.48}, "frequency_below_which_heat_is_carried_cm-1": {"50%": 52, "90%": 199}, "percent_of_heat_by_frequency_cm-1": {"0 to 50": 46, "50 to 100": 34, "100 to 150": 7, "150 to 200": 3, "200 to 250": 1, "250 to 300": 1, "300 to 350": 1, "350 to 400": 1, "400 to 450": 1, "450 to 500": 1, "over 500": 5}, "percent_of_heat_by_branch": {"1": 30, "2": 22, "3": 18, "4": 5, "5": 3, "6": 2, "7 to 66": 20}, "modes_that_carry_the_most_heat": [{"branch": 3, "at": "q = (1/9, 0, 0)", "equivalent_wavevectors": 2, "frequency_cm-1": 45, "speed_km_per_s": 5.5, "lifetime_ps": 20, "percent_of_heat": 4.0}, {"branch": 1, "at": "q = (0, 1/5, 0)", "equivalent_wavevectors": 2, "frequency_cm-1": 18, "speed_km_per_s": 2.7, "lifetime_ps": 100, "percent_of_heat": 3.5}, {"branch": 1, "at": "q = (1/9, 1/5, 0)", "equivalent_wavevectors": 4, "frequency_cm-1": 30, "speed_km_per_s": 2.8, "lifetime_ps": 41, "percent_of_heat": 3.3}, {"branch": 2, "at": "q = (1/9, 1/5, 0)", "equivalent_wavevectors": 4, "frequency_cm-1": 38, "speed_km_per_s": 4.2, "lifetime_ps": 18, "percent_of_heat": 3.1}, {"branch": 1, "at": "q = (1/9, 1/5, −1/7)", "equivalent_wavevectors": 4, "frequency_cm-1": 35, "speed_km_per_s": 3.2, "lifetime_ps": 28, "percent_of_heat": 3.0}, {"branch": 3, "at": "q = (0, 1/5, 0)", "equivalent_wavevectors": 2, "frequency_cm-1": 40, "speed_km_per_s": 6.0, "lifetime_ps": 17, "percent_of_heat": 2.8}, {"branch": 3, "at": "q = (0, 0, 1/7)", "equivalent_wavevectors": 2, "frequency_cm-1": 52, "speed_km_per_s": 5.9, "lifetime_ps": 11, "percent_of_heat": 2.6}, {"branch": 1, "at": "q = (0, 0, 1/7)", "equivalent_wavevectors": 2, "frequency_cm-1": 29, "speed_km_per_s": 3.4, "lifetime_ps": 31, "percent_of_heat": 2.5}], "heat_capacity_weighted_anharmonic_linewidth_percent_of_frequency": 3.8, "cubic_forces_at_classical_thermal_displacements_percent_of_harmonic": 19, "four_phonon_percent_of_heat_carrying_phonons_scattering": 15, "tunnelling_percent_of_conductivity": 14}, "structure": {"cell": {"a": 4.703, "b": 10.629, "c": 5.492, "beta": 96.25}, "sites": [["Lu", "4e", 0.3912, 0.1512, 0.5925], ["Si", "4e", 0.1396, 0.613, 0.3534], ["O", "2a", 0, 0, 0], ["O", "4e", 0.1198, 0.2045, 0.2567], ["O", "4e", 0.2958, 0.5504, 0.1301], ["O", "4e", 0.3779, 0.684, 0.5412]], "relaxed_in": "r²SCAN", "starting_structure": "a calculated one from the Open Quantum Materials Database"}, "ground_state": {"method": "r²SCAN", "program": "dft", "energy_above_hull_meV_per_atom": 0, "magnetic_order": "none"}, "notes_on_the_results": {"notes": ["The direction of the lowest principal value lies 40° from a.", "The conductivity would be 19% higher without four-phonon scattering, and unchanged in the relaxation-time approximation.", "Our own correction for the longest sound waves, which phono3py's mesh samples poorly, gives 15% of the conductivity.", "The grains' walls are taken to scatter every phonon. The conductivity in grains includes 0.47 W/(m K) of tunnelling, which was calculated again with the walls' scattering added to the modes' widths. The values by axis within one grain include tunnelling.", "Tunnelling isn't calculated again for the mean values without four-phonon scattering and with one isotope of each element, but is held at 0.47 W/(m K).", "By the fitted force constants, the lowest optical mode at Γ is 56 cm⁻¹, with 80% of its kinetic energy on Lu and 13% on O; and the lowest mode of the waves that double the cell, at q = (0, 1/2, 0), is 40 cm⁻¹, with 74% of its kinetic energy on Lu and 17% on O. Under 40 cm⁻¹ the fit can be off by tens of cm⁻¹, and can hide a weak instability. A mode can be low because its atoms are heavy, so these shares needn't show which atom is held most loosely.", "A separate calculation of its harmonic spectrum, by frozen waves, found no imaginary mode at its own wavevectors."]}, "run_times": {"this_property": ["Drawing of randomly displaced supercells: 2 s on 4 vCPUs (AMD EPYC).", "r²SCAN single point, 74 runs: from 11 s (66 atoms, 6 k-points) to 41 s (110 atoms, 2×2×2 k-mesh) on 16 vCPUs (AMD EPYC), summing to 23 min.", "r²SCAN DFPT permittivity and Born charges with their ground state (22 atoms, 40 k-points, further k-points of its own for the field's response): 20 s on 16 vCPUs (AMD EPYC).", "phono3py and FourPhonon, phonon Boltzmann transport with three-phonon scattering and randomly sampled four-phonon processes, after a fit of force constants to given forces (22 atoms, 315 three-phonon q-points): 6.2 min on 16 vCPUs (AMD EPYC).", "Together these used 7.8 vCPU-hours."]}}